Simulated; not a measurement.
{"formula": "InAs3O9", "space_group": "Cc", "property": "relaxed structure and formation energy", "method": {"name": "r²SCAN", "program": "dft", "known_error": "On oxides and halides in our tests, it missed measured formation enthalpies by 0.07 eV per atom and volumes by 1% on average. Its competing phases and elements may have used one too. Put on one zero, their energies agreed within 0.13 meV per atom in nine of ten, but about one magnetic run in fifty ended in another state."}, "notes": ["A learned potential took the relaxation's first steps, and DFT finished it. No distortion of lower symmetry was looked for, except any that an order of spins or orbitals brings, so the crystal may be unstable against one.", "The hull is built from a list of measured and predicted phases of these elements, in the same method. Most of those were relaxed by a learned potential and then loosely by DFT, which in a few left the potential's cell as it was.", "A label such as As1 counts that element's sites, in the structure's order.", "Our list of phases has no other structure of this formula, so none was compared.", "The gap in r²SCAN is typically 20 to 30% too narrow, by our tests."], "structure": {"cell": {"a": 14.085, "b": 6.863, "c": 10.037, "beta": 128.02}, "sites": [["In", "4a", 0, 0.2338, 0], ["As", "4a", 0.1374, 0.4209, 0.8239], ["As", "4a", 0.2591, 0.0596, 0.7786], ["As", "4a", 0.3616, 0.393, 0.6772], ["O", "4a", 0.0302, 0.3335, 0.8267], ["O", "4a", 0.0985, 0.4853, 0.1458], ["O", "4a", 0.1301, -0.0002, 0.0969], ["O", "4a", 0.2202, 0.4024, 0.4793], ["O", "4a", 0.2457, 0.2408, 0.8896], ["O", "4a", 0.3417, 0.1062, 0.423], ["O", "4a", 0.3522, 0.161, 0.7378], ["O", "4a", 0.3628, 0.4449, 0.2987], ["O", "4a", 0.4773, 0.3903, 0.6751]], "relaxed_in": "r²SCAN", "before_relaxation": {"source": "a calculated one from the Alexandria database", "space_group": "Cc", "cell": {"a": 14.347, "b": 6.972, "c": 10.226, "beta": 127.89}, "sites": [["In", "4a", 0, 0.2342, 0], ["As", "4a", 0.1369, 0.4202, 0.8243], ["As", "4a", 0.2589, 0.0599, 0.777], ["As", "4a", 0.3613, 0.3949, 0.6758], ["O", "4a", 0.0293, 0.3326, 0.8266], ["O", "4a", 0.0978, 0.4856, 0.1457], ["O", "4a", 0.1301, 0.0013, 0.096], ["O", "4a", 0.2189, 0.4008, 0.4789], ["O", "4a", 0.2461, 0.2406, 0.8899], ["O", "4a", 0.3426, 0.1051, 0.4229], ["O", "4a", 0.3527, 0.1609, 0.7365], ["O", "4a", 0.363, 0.4417, 0.2974], ["O", "4a", 0.4768, 0.3922, 0.6726]]}}, "values": {"formation_energy_eV_per_atom": -1.366, "energy_above_hull_meV_per_atom": 22, "cohesive_energy_eV_per_atom": 4.18, "band_gap_eV": 3.35, "gap_is_direct": true, "least_direct_gap_eV": 3.35, "density_g_per_cm3": 4.2, "volume_Å3_per_atom": 14.7, "magnetic_order": "none", "dimensions_of_bonding": 3, "is_polar": true, "nearest_neighbours_Å": {"As–O": 1.63, "In–O": 2.12}, "neighbours": {"In": "6 O at 2.12 to 2.16 Å [InO₆ octahedron, angles 80 to 106°]", "As1, As2 and As3": "4 O at 1.63 to 1.76 Å [AsO₄ tetrahedron, angles 99 to 120°]", "O1, O2, O3, O6, O8 and O9": "1 As at 1.63 to 1.65 Å and 1 In at 2.12 to 2.16 Å (As–O–In 132 to 141°)", "O4, O5 and O7": "2 As at 1.74 to 1.76 Å (132 to 135° apart)"}, "lowest_mixture_of_other_formulas": [{"formula": "As2O5", "space_group": "P2_12_12_1", "share_of_atoms": 0.538, "formation_energy_eV_per_atom": -1.209, "structure_is_from": "the Materials Project"}, {"formula": "InAsO4", "space_group": "Pbcn", "share_of_atoms": 0.462, "formation_energy_eV_per_atom": -1.599, "structure_is_from": "our own calculations"}], "energy_above_that_mixture_meV_per_atom": 22}, "notes_on_the_results": {"notes": ["Through its 6 O, In shares corners with 6 As. Through its 4 O, each As shares corners with 2 In and 2 As (As–O–As 132 to 135°).", "The formation energy is relative to tetragonal In, black As (not its usual form) and O₂ molecules.", "The relaxed crystal is itself among the listed phases, one built by analogy with a form of InP₃O₉.", "No moments survive from a start with parallel spins.", "The band gap is direct, at Γ."]}, "run_times": {"relaxation_and_ground_state": ["The learned potential PET-MAD, first guess at the structure, which DFT may not use (26 atoms): 25 s on 4 vCPUs (AMD EPYC).", "r²SCAN single point, 2 runs (26 atoms): 17 s (30 k-points, spin-polarised) and 20 s (108 k-points) on 16 vCPUs (AMD EPYC).", "r²SCAN relaxation (26 atoms, 30 k-points, 7 steps): 17 s on 16 vCPUs (AMD EPYC).", "r²SCAN single point with band energies (26 atoms, 30 k-points, bands at 61 k-points): 20 s on 16 vCPUs (AMD EPYC).", "r²SCAN single point with band energies (26 atoms, 30 k-points, bands at 5 k-points): 23 s on 4 vCPUs (AMD EPYC).", "Together these used 23 vCPU-minutes."]}}